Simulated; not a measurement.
{"formula": "Ca2Co5C4", "space_group": "Fmmm", "property": "orbital make-up of the electronic states", "method": {"name": "r²SCAN, with Löwdin's projections of the states", "program": "our DFT code", "known_error": "In our tests on 61 crystals, our DFT code and VASP agreed within 0.05 eV on a centre and 1 point on a share nine times in ten, but another choice of orbitals often changes a share by 10 to 60% of itself, and typically moves a centre by 0.1 eV, or by 0.3 for an early metal's d and 0.7 for a metal's p."}, "notes": ["Our DFT code projects the states on free atoms' orbitals, made orthogonal by Löwdin's method, and our own script averages over energy, so counts and shares are approximate.", "A shell's centre is the mean energy of the middle 80% of its filled states, over all its element's atoms, and its marks are the means around their 10% and 90% points. Its count includes its share of the bonds, so a formally empty shell has one too.", "Energies are from the Fermi level, and states are counted down to −12 eV, or −17 for C 2p. A shell may have gaps between its marks, so its centre is a mean and needn't be a level. Weight in a distant band can pull a mark far out, and the centre too.", "Densities of states are of both spins, and are converged to about 5%, except beside narrow peaks and in dips. Those at the Fermi level are averaged over about 0.1 eV, so beside a steep edge they take in its tail.", "The rest of the states lies in shells that aren't named, such as most elements' outer s, or in no orbital, as between the atoms. Most metals' empty p shells aren't projected on, so their neighbours' counts and shares take in part of that weight.", "The empty d shell of Ca is projected on for the shares, and not for the counts.", "The d shell of Ca is wide enough to take in part of the neighbours' states, so its weight at the Fermi level can be too high.", "The remaining notes are on the crystal's structure and ground state.", "r²SCAN puts the magnetic metals Cr, Fe and Co too low in energy beside many of their compounds, so one that has been made can seem unstable, most of all where that element is among its competing phases.", "r²SCAN can give a metal moments that are too large, or that the real one lacks, and can choose the wrong order."], "caution": "The crystal's structure or ground state is in some doubt; see the notes after the results.", "structure": {"cell": {"a": 4.975, "b": 9.499, "c": 9.923}, "sites": [["Ca", "8i", 0, 0, 0.3475], ["Co", "4a", 0, 0, 0], ["Co", "8e", 0.25, 0.25, 0], ["Co", "8f", 0.25, 0.25, 0.25], ["C", "16m", 0, 0.1598, 0.1295]], "relaxed_in": "r²SCAN", "starting_structure": "a calculated one, made by putting other elements into a structure from the Materials Project or the Crystallography Open Database and relaxing it with the learned potential PET-OMat"}, "values": {"filled_shells": {"Co 3d": {"electrons_per_atom": 7.7, "centre_eV": -2.71, "lower_mark_eV": -5.5, "upper_mark_eV": -1.1}, "C 2p": {"electrons_per_atom": 3.5, "centre_eV": -5.15, "lower_mark_eV": -7.0, "upper_mark_eV": -2.4}}, "states_at_the_fermi_level_per_eV_per_atom": 0.41, "mean_states_per_eV_per_atom_in_ranges_from_the_fermi_level": {"−1.5 to 0 eV": 0.59, "−0.3 to 0 eV": 0.41, "0 to 0.3 eV": 0.43, "0 to 1.5 eV": 0.6}, "shares_at_the_fermi_level_percent": {"Co 3d": 63, "C 2p": 20, "Ca 3d": 9, "the rest": 8}, "states_at_the_fermi_level_per_eV_per_atom_of_its_element": {"Ca 3d": 0.2, "Co 3d": 0.57, "C 2p": 0.22}}, "ground_state": {"method": "r²SCAN", "program": "our DFT code", "energy_above_hull_meV_per_atom": 175, "magnetic_order": "ferrimagnetic", "kind_of_order_is_decided_in_this_method": false}, "notes_on_the_results": {"notes": ["Within 1.5 eV of the Fermi level the density of states, per eV and atom and averaged over about 0.1 eV, is highest (1.26) at the lower end of that range. Within 1.5 eV of the Fermi level it is lowest (0.22) at −0.65 eV.", "The remaining notes are on the crystal's structure and ground state.", "The magnetic order is undecided, since the lowest states are too close to rank with confidence."]}, "run_times": {"this_property": ["Our DFT code, r²SCAN single point with density of states, 2 runs (11 atoms, 9×9×9 k-mesh, 16×16×16 k-mesh for the density of states, spin-polarised): 82 to 83 s each on 16 vCPUs (AMD EPYC).", "Of these, the runs added for the analysis of the shells (methods run: r²SCAN) used 22 vCPU-minutes.", "Of these, the runs added for the analysis of the Fermi level (methods run: r²SCAN) used 22 vCPU-minutes.", "A calculation may also rest on runs that weren't added for it."]}}